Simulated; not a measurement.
{"formula": "Rb4Au3Cd", "space_group": "Pmm2", "property": "electric field gradients and quadrupole couplings", "method": {"name": "r²SCAN", "program": "dft", "known_error": "These runs use's own PAW data, which differ from the ground state's."}, "notes": ["The gradients are for atoms at rest. Vzz is the tensor's principal value of largest size. A coupling is the size of eQVzz/h, for the isotope's tabulated quadrupole moment Q (Stone, IAEA, INDC(NDS)-0833, 2021). A site's number counts its element's sites in the structure's order.", "Spin–orbit coupling is left out, which can move the gradients at and beside Au. In our tests it moved some heavy elements' by next to nothing, and Bi's in Bi₂Se₃ by over half."], "caution": "Some of these results are doubtful; see the notes after them.", "values": {"sites": {"Rb1": {"Vzz_1e21_V_per_m2": -2.66, "asymmetry": 0.69, "isotope": "87Rb", "quadrupole_coupling_size_MHz": 8.57, "highest_NQR_line_MHz": 4.61}, "Rb2": {"Vzz_1e21_V_per_m2": -2.94, "asymmetry": 0.4, "isotope": "87Rb", "quadrupole_coupling_size_MHz": 9.48, "highest_NQR_line_MHz": 4.86}, "Rb3": {"Vzz_1e21_V_per_m2": -2.12, "asymmetry": 0.52, "isotope": "87Rb", "quadrupole_coupling_size_MHz": 6.83, "highest_NQR_line_MHz": 3.57}, "Rb4": {"Vzz_1e21_V_per_m2": -3.37, "asymmetry": 0.6, "isotope": "87Rb", "quadrupole_coupling_size_MHz": 10.9, "highest_NQR_line_MHz": 5.76}, "Au1": {"Vzz_1e21_V_per_m2": 18.0, "asymmetry": 0.45, "Vzz_axis": "along b", "isotope": "197Au", "quadrupole_coupling_size_MHz": 238, "highest_NQR_line_MHz": 123}, "Au2": {"Vzz_1e21_V_per_m2": -10.4, "asymmetry": 0.69, "Vzz_axis": "along a", "isotope": "197Au", "quadrupole_coupling_size_MHz": 138, "highest_NQR_line_MHz": 74.3}, "Au3": {"Vzz_1e21_V_per_m2": 18.3, "asymmetry": 0.53, "Vzz_axis": "along b", "isotope": "197Au", "quadrupole_coupling_size_MHz": 243, "highest_NQR_line_MHz": 127}, "Cd": {"Vzz_1e21_V_per_m2": 8.66, "asymmetry": 0.87}}}, "structure": {"cell": {"a": 4.872, "b": 4.937, "c": 12.728}, "sites": [["Rb", "1a", 0, 0, 0], ["Rb", "1b", 0, 0.5, 0.4832], ["Rb", "1c", 0.5, 0, 0.6875], ["Rb", "1d", 0.5, 0.5, 0.22], ["Au", "1a", 0, 0, 0.2856], ["Au", "1b", 0, 0.5, 0.7894], ["Au", "1c", 0.5, 0, 0.4114], ["Cd", "1d", 0.5, 0.5, 0.8968]], "relaxed_in": "r²SCAN", "starting_structure": "a calculated one from the Alexandria database"}, "ground_state": {"method": "r²SCAN", "program": "dft", "energy_above_hull_meV_per_atom": 7, "magnetic_order": "none"}, "notes_on_the_results": {"notes": ["By Löwdin's projections in the DFT code, Au1's d orbitals hold 9.92 electrons, and dxy + dx²−y² − (dxz + dyz)/2 − dz² is −0.01, with z along the axis of Vzz; Au2's d orbitals hold 9.91 electrons, and dxy + dx²−y² − (dxz + dyz)/2 − dz² is +0.03, with z along the axis of Vzz; Au3's d orbitals hold 9.92 electrons, and dxy + dx²−y² − (dxz + dyz)/2 − dz² is −0.01, with z along the axis of Vzz. These counts move charge from anions to cations, so they compare only between sites with like neighbours, and to about 0.03 electron. A positive imbalance makes Vzz more positive, but uneven p orbitals, which aren't counted, often outweigh it.", "The gradient at Au1, Au2 and Au3 is less sure than the known error says. Those of linear gold(I) were 11 to 38% too small, and those of square-planar gold(III) up to 1.9 mm/s off, most of all where the measured one is near zero.", "At Rb1, Rb2, Rb3, Rb4 and Cd, a coarser mesh of k-points may change the gradient by up to a quarter, or by 0.04 × 10²¹ V/m² where it is small.", "Where the asymmetry is near 1, Vzz's sign and axis say little."]}, "run_times": {"this_property": ["r²SCAN single point with electric field gradients (8 atoms, 1,300 k-points): 4.5 min on 4 vCPUs (Intel Xeon).", "r²SCAN single point with electric field gradients on a coarser k-mesh as a check (8 atoms, 648 k-points): 59 s on 4 vCPUs (Intel Xeon).", "r²SCAN single point (8 atoms, 288 k-points): 72 s on 4 vCPUs (Intel Xeon).", "Together these used 27 vCPU-minutes."]}}